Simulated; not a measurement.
{"formula": "SnSe", "space_group": "Cmcm", "property": "surface energy and band edges", "of": {"face": "(0 1 0)", "termination": "Sn, with Se at 0.24 Å beneath it as cut"}, "method": {"name": "r²SCAN+rVV10 on a slab, with HSE06 for the band edges that are marked so", "program": "dft", "known_error": "In our tests on ten faces, ionisation energies were on average 0.4 eV off in HSE06 and 0.8 in r²SCAN, and up to 1.1 and 1.7 too low (MgO), and seven faces' affinities 0.3 and 0.4 eV off on average, and up to 0.9 and 1.2; the surface energy is untested."}, "notes": ["Layers, chains or molecules can stay where the learned potential left them, with forces under the limit, so the outer atoms' moves are unsure.", "The cut breaks no bond between nearest neighbours.", "The slab is bare and stoichiometric. A learned potential (PET-OMat) chose its cut and starting positions, from which r²SCAN+rVV10 relaxed it, with its middle held. A reconstruction may have been missed.", "The values leave out spin–orbit coupling.", "The remaining notes are on the crystal's structure and ground state.", "A real form can lie above another if it is made at high pressure or temperature. DFT can also misrank two forms, as r²SCAN puts rutile above anatase, and hcp Co above bcc."], "caution": "The crystal's structure or ground state is in some doubt; see the notes after the results.", "structure": {"cell": {"a": 4.249, "b": 11.787, "c": 4.224}, "sites": [["Sn", "4c", 0, 0.1252, 0.25], ["Se", "4c", 0, 0.3547, 0.25]], "relaxed_in": "r²SCAN+rVV10", "starting_structure": "a measured one from the Crystallography Open Database", "slab": {"atoms": 16, "thickness_A": 23.6, "surface_cell": {"a": 4.22, "b": 4.25, "gamma": 90.0}}}, "values": {"surface_energy_J_per_m2": 0.26, "cleavage_energy_meV_per_A2": 33.0, "ionisation_energy_eV": 4.3, "electron_affinity_eV": 4.02, "ionisation_energy_hse06_eV": 4.34, "electron_affinity_hse06_eV": 3.86, "gap_at_face_eV": 0.29, "tensile_surface_stress_averaged_over_directions_N_per_m": -0.2, "outer_atoms_move_out_from_slab_middle_A": {"Sn": -0.01}}, "measured": ["Measured on SnSe (orthorhombic (GeS-type, Pnma)): electron affinity 4.03 eV ((100) face, photoemission plus optical absorption).", "Measured on SnSe (orthorhombic (GeS-type, Pnma)): ionisation energy 4.92 eV ((100) face, XPS secondary cut-off)."], "ground_state": {"method": "r²SCAN+rVV10", "program": "dft", "energy_above_hull_meV_per_atom": 20, "magnetic_order": "none"}, "notes_on_the_results": {"notes": ["The remaining notes are on the crystal's structure and ground state.", "The crystal lies 20 meV per atom above another structure of this formula, one from the Materials Project in space group Pnma.", "In r²SCAN+rVV10, a gap as narrow as this crystal's is often half the real one, or less."]}, "run_times": {"this_property": ["The learned potential PET-OMat, first guess at the structure, which DFT may not use (4 atoms): 7 s on 4 vCPUs (Intel Xeon).", "The learned potential PET-OMat, screening and relaxations of candidate slabs, 3 runs (at most 128 atoms): from 26 s (1 face) to 78 s (13 faces) on 16 vCPUs, summing to 2.4 min.", "r²SCAN+rVV10 relaxation in a fixed cell, 6 runs (cell with vacuum): from 10 s (12 atoms, 36 k-points, 4 steps) to 62 s (40 atoms, 12 k-points, 9 steps) on 16 vCPUs (AMD EPYC), summing to 3.2 min.", "r²SCAN+rVV10 single point, 7 runs: from 10 s (4 atoms, 294 k-points) to 26 s (16 atoms, 49 k-points, cell with vacuum) on 4 vCPUs (AMD EPYC), summing to 1.9 min.", "r²SCAN+rVV10 single point, 5 runs (cell with vacuum): from 14 s (28 atoms, 9 k-points) to 33 s (40 atoms, 20 k-points) on 16 vCPUs (AMD EPYC), summing to 1.8 min.", "r²SCAN+rVV10 single point with band energies, 3 runs (cell with vacuum): from 18 s (16 atoms, 49 k-points, bands at 39 k-points) to 67 s (40 atoms, 20 k-points, bands at 29 k-points) on 16 vCPUs (AMD EPYC), summing to 2.0 min.", "r²SCAN+rVV10 single point with band energies, 2 runs (4 atoms, bands at 1 k-point): 8 s (189 k-points) and 8 s (192 k-points) on 4 vCPUs (AMD EPYC).", "HSE06 single point with band energies, 3 runs (4 atoms, 189 k-points): from 12 s to 19 s (both of those: bands at 9 k-points) on 16 vCPUs (AMD EPYC), summing to 48 s.", "HSE06 single point, 3 runs (cell with vacuum): from 86 s (12 atoms, 16 k-points) to 10 min (28 atoms, 9 k-points) on 16 vCPUs (AMD EPYC), summing to 20 min.", "Together these used 8.1 vCPU-hours.", "These runs were for 3 cuts of its faces together."]}}